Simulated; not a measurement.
{"formula": "Sr2Ni4GaGe3", "space_group": "P-4m2", "property": "relaxed structure and formation energy", "method": {"name": "r²SCAN", "program": "dft", "known_error": "On alloys and other crystals with few anions or none in our tests, it missed measured formation enthalpies by 0.05 eV per atom and volumes by 1.5% on average. Its competing phases and elements may have used any of our builds. Put on one zero, their energies agreed within 0.13 meV per atom in nine of ten, but about one magnetic run in fifty ended in another state."}, "notes": ["A learned potential took the relaxation's first steps, and DFT finished it. No distortion of lower symmetry was looked for, except any that an order of spins or orbitals brings, so the crystal may be unstable against one.", "The hull is built from a list of measured and predicted phases of these elements, in the same method. Most of those were relaxed by a learned potential and then loosely by DFT, which in a few left the potential's cell as it was.", "In our tests the cohesive energies of 22 transition metals missed by 0.4 eV per atom on average, and a compound carries its elements' errors in proportion.", "The states at the Fermi level are averaged over about 0.1 eV.", "A label such as Ni1 counts that element's sites, in the structure's order.", "Our list of phases has no other structure of this formula, so none was compared."], "values": {"formation_energy_eV_per_atom": -0.471, "energy_above_hull_meV_per_atom": 38, "cohesive_energy_eV_per_atom": 4.14, "band_gap_eV": 0.0, "states_at_fermi_level_per_eV_per_atom": 0.62, "unenhanced_sommerfeld_coefficient_mJ_per_K2_per_mol_of_atoms": 1.47, "density_g_per_cm3": 6.7, "volume_Å3_per_atom": 17.28, "magnetic_order": "none", "dimensions_of_bonding": 3, "is_polar": false, "nearest_neighbours_Å": {"Ni–Ge": 2.4, "Ni–Ga": 2.44, "Sr–Ni": 3.21}, "neighbours": {"Sr": "8 Ni at 3.21 Å, 6 Ge (4 at 3.22 and 2 at 3.25 Å) and 2 Ga at 3.25 Å [1 more Ge at 3.61 Å]", "Ni1 and Ni2": "4 Ge at 2.40 Å, 4 Ni at 2.96 Å and 4 Sr at 3.21 Å", "Ni3": "2 Ga at 2.44 Å, 3 Ge (2 at 2.44 and 1 at 2.50 Å) and 4 Sr at 3.21 Å", "Ga": "4 Ni at 2.44 Å, 4 Ge at 2.96 Å and 4 Sr at 3.25 Å [distorted cuboctahedron]", "Ge1": "4 Ni at 2.44 Å, 4 Ga at 2.96 Å and 4 Sr at 3.25 Å [distorted cuboctahedron]", "Ge2": "5 Ni (4 at 2.40 and 1 at 2.50 Å) and 4 Sr at 3.22 Å [1 more Sr at 3.61 Å]"}, "shortest_distances_of_other_pairs_Å": {"Ge–Ge": 3.78}, "lowest_mixture_of_other_formulas": [{"formula": "SrNi2Ge2", "space_group": "I4/mmm", "share_of_atoms": 0.595, "formation_energy_eV_per_atom": -0.521, "structure_is_from": "the Materials Project"}, {"formula": "SrNiGe", "space_group": "Pnma", "share_of_atoms": 0.186, "formation_energy_eV_per_atom": -0.551, "structure_is_from": "the Materials Project"}, {"formula": "SrNi2Ga3", "space_group": "Cmcm", "share_of_atoms": 0.114, "formation_energy_eV_per_atom": -0.506, "structure_is_by_analogy": true}, {"formula": "Ni13Ga9", "space_group": "C2/m", "share_of_atoms": 0.105, "formation_energy_eV_per_atom": -0.376, "structure_is_from": "the Materials Project"}], "energy_above_that_mixture_meV_per_atom": 38}, "structure": {"cell": {"a": 4.19, "c": 9.841}, "sites": [["Sr", "2g", 0, 0.5, 0.2477], ["Ni", "1a", 0, 0, 0], ["Ni", "1b", 0.5, 0.5, 0], ["Ni", "2g", 0, 0.5, 0.6269], ["Ga", "1c", 0.5, 0.5, 0.5], ["Ge", "1d", 0, 0, 0.5], ["Ge", "2g", 0, 0.5, 0.8809]], "relaxed_in": "r²SCAN", "before_relaxation": {"source": "a calculated one from the Alexandria database", "space_group": "P-4m2", "cell": {"a": 4.247, "c": 9.845}, "sites": [["Sr", "2g", 0, 0.5, 0.2469], ["Ni", "1a", 0, 0, 0], ["Ni", "1b", 0.5, 0.5, 0], ["Ni", "2g", 0, 0.5, 0.6275], ["Ga", "1c", 0.5, 0.5, 0.5], ["Ge", "1d", 0, 0, 0.5], ["Ge", "2g", 0, 0.5, 0.8811]]}}, "notes_on_the_results": {"notes": ["The formation energy is relative to fcc Sr (ferromagnetic in r²SCAN, unlike the real metal; the moments lower that metal by about 8 meV per Sr atom), ferromagnetic fcc Ni, α-Ga and diamond Ge.", "No lower state came from starting with parallel or opposed spins."]}, "run_times": {"relaxation_and_ground_state": ["The learned potential PET-OMat, first guess at the structure, which DFT may not use (10 atoms): 8 s on 4 vCPUs (Intel Xeon).", "r²SCAN single point, 12 runs: from 12 s (10 atoms, 196 k-points, light settings) to 43 s (20 atoms, 98 k-points, spin-polarised, light settings) on 4 vCPUs (AMD EPYC), summing to 4.9 min.", "r²SCAN single point (20 atoms, 108 k-points, spin-polarised, light settings): 22 s on 16 vCPUs (AMD EPYC).", "r²SCAN relaxation (10 atoms, 216 k-points, 5 steps): 27 s on 4 vCPUs (AMD EPYC).", "r²SCAN relaxation (10 atoms, 576 k-points, 5 steps): 17 s on 16 vCPUs (AMD EPYC).", "r²SCAN single point with band energies (10 atoms, 256 k-points, bands at 144 k-points): 17 s on 16 vCPUs (AMD EPYC).", "Together these used 37 vCPU-minutes."]}}